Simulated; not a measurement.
{"formula": "TbCmV2O8", "space_group": "I-4m2", "property": "effective masses", "method": {"name": "r²SCAN without spin–orbit coupling or phonons, as the bare bands' conductivity masses, averaged over each edge's carriers at 300 K", "program": "Our DFT code and BoltzTraP2 26.3.1"}, "notes": ["A carrier's mass is the harmonic mean over directions.", "The distance to the next band is the least at one k-point, among the states within 0.1 eV of the edge.", "A density-of-states mass is that of one band with both spins which would hold as many carriers.", "Real 4f levels, which are left out, can lie within the gap, and then take the place of a band edge.", "The moments are held in their order, which a real crystal may have lost at 300 K. Another order, even of nearly the same energy, can halve or double a heavy mass.", "In reality an actinide's 5f bands are much changed by spin–orbit coupling and by correlation, which are left out, so the figures for any edge that is made of them are only a rough guide.", "Coordinates of k are in the reciprocal axes of the conventional cell.", "The remaining notes are on the crystal's structure and ground state.", "Nearly all the compounds of Cm from which the hull is built are copies of like elements' compounds, so a missing competing phase is likelier than usual.", "Tb is calculated as trivalent, with its 4f electrons held in the core, so their moment and levels are left out. Its PAW file is pslibrary's, regenerated with an added f projector that was set by agreement with VASP.", "Tb's filled 4f level can really lie above the anions' bands, and narrow the gap greatly.", "The gap in r²SCAN is usually too narrow, unless a real 4f level lies inside it.", "With spin–orbit coupling a gap in r²SCAN is usually too narrow, so it needn't be nearer the real one than the gap without.", "The ground state's values with spin–orbit coupling are our DFT code's without it, plus the changes that VASP finds in r²SCAN, since our DFT code can't add it with our PAW files that hold 4f electrons in the core.", "r²SCAN can choose the wrong magnetic order, or give one to a crystal that really has none."], "caution": "Some of these results are doubtful; see the notes after them.", "structure": {"cell": {"a": 7.23, "c": 6.349}, "sites": [["Tb", "2a", 0, 0, 0], ["Cm", "2c", 0, 0.5, 0.25], ["V", "2b", 0, 0, 0.5], ["V", "2d", 0, 0.5, 0.75], ["O", "8i", 0.1799, 0, 0.6742], ["O", "8i", 0.3155, 0, 0.0813]], "relaxed_in": "r²SCAN", "starting_structure": "a guess, made by putting other elements into another crystal's structure, with its cell estimated from like compounds, by learned potentials and a fit to DFT's volumes"}, "values": {"electron_mass_mₑ": 1.1, "electron_masses_by_direction_mₑ": {"in the ab plane": 1.2, "along c": 0.94}, "electron_density_of_states_mass_mₑ": 0.7, "effective_density_of_conduction_states_at_300_K_per_cm3": 1.5e+19, "conduction_bottom_at": "Γ", "distance_to_the_next_conduction_band_of_its_spin_eV": 0.6, "distance_to_the_conduction_bottom_of_the_other_spin_eV": 0.1, "hole_mass_mₑ": 12, "hole_masses_by_direction_mₑ": {"in the ab plane": 24, "along c": 5.8}, "hole_density_of_states_mass_mₑ": 16, "effective_density_of_valence_states_at_300_K_per_cm3": 1.5e+21, "valence_top_at": "zone-boundary point k = (1, 0, 0)", "distance_to_the_next_valence_band_of_its_spin_eV": 0.0, "distance_to_the_valence_top_of_the_other_spin_eV": 0.86}, "ground_state": {"method": "r²SCAN", "program": "our DFT code", "energy_above_hull_meV_per_atom": 4, "magnetic_order_without_4f_moments": "ferromagnetic", "kind_of_order_is_decided_in_this_method": false}, "notes_on_the_results": {"notes": ["The valence band comes within 0.02 eV of its top at Γ too.", "Two bands of one spin meet at the valence top, to within 5 meV.", "The remaining notes are on the crystal's structure and ground state.", "The magnetic order is undecided, since the lowest states are too close to rank with confidence.", "The gap depends on the order: in r²SCAN and on the same k-points, another state, with opposed spins and no net moment, has a gap that is 0.11 eV wider.", "The ground state's band edges weren't searched for again with spin–orbit coupling, so its gap with that may be too wide."], "on_the_method": {"known_error": "We have no test on magnets or on bands as narrow as its holes', whose masses depend strongly on the functional, and whose real carriers often hop as small polarons."}}, "run_times": {"this_property": ["Our DFT code, r²SCAN single point with band energies, 5 runs (12 atoms, 256 k-points, spin-polarised): from 28 s (bands at 39 k-points) to 1.8 min (bands at 320 k-points) on 16 vCPUs (Intel Xeon), summing to 5.1 min.", "BoltzTraP2, band interpolation and Boltzmann transport (12 atoms, 9 bands, 213 irreducible k-points): 6 s on 4 vCPUs (AMD EPYC).", "Together these used 82 vCPU-minutes."]}}